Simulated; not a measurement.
{"property": "adsorption energy", "adsorbate": "MoCl5", "adsorbate_name": "molybdenum pentachloride", "adsorbate_formula": "Cl5Mo", "surface": "bare Rh(111)", "series": ["Adsorption of compounds of Mo on bare Rh(111), changing the ligands", "Adsorption of the compounds MCl5 on bare Rh(111), changing the central atom M", "Adsorption of MoCl5 on the close-packed faces of bare metals, changing the metal"], "definition": "The energy of the slab with one adsorbate, less those of the relaxed clean slab and the free adsorbate, so that a negative one means binding. It has no zero-point, thermal or spin–orbit term.", "method": "Plane-wave PAW DFT, with a dipole correction and Gaussian smearing of 0.2 eV, extrapolated to none. r²SCAN+rVV10 relaxed the slabs at a cutoff of 570 eV with a shifted 2×2 mesh, and their energies are single points with a Γ-centred 3×3 mesh. rev-vdW-DF2 and vdW-DF2 each relaxed the lowest structure and its references again, with no search of its own (so a looser form may be lower in it) and with the slab scaled to its own lattice, at 510 eV (570 for vdW-DF2). The free adsorbate is in a box, at Γ with 0.01 eV of smearing. The DFT code's cutoffs are the middle of a smooth edge, and its single points have its search for lower electronic states. Its runs with the adsorbate are spin-polarised, with a free moment.", "slab": "The slab was cut from the bulk crystal, with 4 atomic layers. The lowest 2 are held at the bulk's places. Its cell has 64 Rh, and one adsorbate on one side, which is 1.01 per nm².", "search": "The learned potential PET-MAD with D3 and another learned potential proposed poses from 208 starts and 48 further moves. DFT took a few steps in 10 trials, and went on to relax 5. The search was for the whole molecule, and didn't look for its reactions, whose products may lie much lower. Starts were put in contact, so a barrier may lie between the gas and a structure here.", "known_errors": "Against 16 measured energies of NH₃ and small organic molecules on Cu, Ag, Au and Pt, r²SCAN+rVV10 failed our check. It missed them by 0.22 eV on average (31% of their mean), always binding too strongly, and changes between like cases by 0.22 eV (42%). The other methods' errors in the energies were 11% in rev-vdW-DF2, 34% in vdW-DF2 and 55% in RPBE (4 cases). None of those adsorbates had Cl or Mo. Against the RPA on its own structures, on Cu, Ru, Mo and TiN, r²SCAN+rVV10 bound molecules more strongly by 0.42 eV on average (44%, in 38 cases), and atoms and radicals by 0.45 eV (12%, in 17). rev-vdW-DF2 did so by 21% and 13%. In 70 random cases, two searches that were at least as thorough as this one differed by over 0.05 eV in five (by up to 1.2 eV, or about 50%), and in a sixth only one of them found a minimum with the molecule whole. So a lower structure is missed in a few per cent or more. In 25 cases, 1.3 to 2 times the area moved the energy by 0.02 eV on average (1%), and 0.19 at most. On ten metallic faces two more held layers moved CO's and O's energies by 0.06 eV on average (2%), and by 0.13 at most.", "notes": ["Relaxed again without the adsorbate, the slab ended magnetic, and 0.16 eV below its first state in r²SCAN+rVV10, and the energies count from that lower one."], "adsorption_energy_eV": {"r²SCAN+rVV10": -5.09, "rev-vdW-DF2": -4.4, "vdW-DF2": -2.94}, "agreement": "The 3 functionals agree on the sign. They span 2.15 eV, or 42% of r²SCAN+rVV10's value.", "log10_of_the_desorption_rate_per_s": {"about": "Only an estimate, which takes the binding energy for the barrier. Its prefactor of 1e16 per second is assumed, and could be off by two or three powers of ten. Each 0.1 eV of error in the energy is about another, and r²SCAN+rVV10 mostly binds too strongly, so the true rate is probably higher, and may lie outside the range. A reaction may come first.", "150 °C": {"r²SCAN+rVV10": -45, "range_over_the_functionals": [-45, -19]}, "300 °C": {"r²SCAN+rVV10": -29, "range_over_the_functionals": [-29, -10]}}, "in_r²SCAN+rVV10": {"geometry": {"about": "A bond here is a distance within 0.4 Å of the sum of two covalent radii, or 0.3 Å with H.", "binding": "Its Mo is bonded to 3 Rh of the surface; 2 of its Cl are each bonded to 1 Rh of the surface; 2 of its Cl are each bonded to 2 Rh of the surface.", "bonds_to_the_surface": {"adsorbate Mo (which had bonds to 5 Cl) to surface Rh": {"ang": [2.42, 2.84, 2.84], "bond_index_ICOBI": [0.78, 0.3, 0.3]}, "adsorbate Cl (which had bonds to 1 Mo) to surface Rh": {"ang": [2.36, 2.36, 2.43, 2.43, 2.52, 2.52], "bond_index_ICOBI": [0.32, 0.32, 0.26, 0.26, 0.22, 0.22]}}, "height_of_its_lowest_Cl_over_the_outermost_Rh_ang": 2.07, "its_most_changed_bonds_free_and_adsorbed_ang": {"Mo–Cl": [[2.235, 2.589], [2.306, 2.588], [2.235, 2.398], [2.222, 2.329]]}, "largest_move_in_the_slab_but_for_H_ang": {"Rh": 0.16}, "shortest_distance_to_its_periodic_images_ang": 6.08}, "parts_of_the_energy_eV": {"straining_the_slab": 0.3, "straining_the_adsorbate": 2.47, "between_its_periodic_images_without_the_slab": -0.01, "joining_the_two_in_those_shapes": -7.85}, "rVV10's_term_within_the_whole_eV": -0.97, "bader_charges_e": {"net_on_the_adsorbate's_atoms": -0.73, "at_its_closest_bonds_before_and_after": {"adsorbate Mo (which had bonds to 5 Cl)": [2.08, 1.61], "adsorbate Cl (which had bonds to 1 Mo)": [-0.46, -0.46], "surface Rh": [-0.05, -0.1]}}, "dipole_of_the_free_adsorbate_debye": 0.6, "work_function_clean_and_covered_eV": [5.22, 5.76], "d_band_centre_of_the_clean_site_from_the_fermi_level_eV": {"Rh": -1.91}, "moments_muB": {"free_adsorbate": 1.0, "clean_slab": 0.48, "slab_with_the_adsorbate": 3.39, "of_which_on_the_adsorbate_by_hirshfeld": 1.29, "largest_on_an_atom_of_the_slab": {"Rh": 0.55}}, "vibrations": {"about": "Harmonic and unscaled. The slab is fixed but for atoms bonded to the adsorbate (unless 6.5 or more times as heavy as their partner), so some modes are partly the slab's. The zero-point change is with all of it fixed. The adsorbed list has only modes with over 12% of their kinetic energy on the adsorbate. Modes against the surface are rough, and those under 100 cm⁻¹ aren't listed.", "free_per_cm": [442, 415, 394, 383, 321, 184, 177, 175, 147, 123], "adsorbed_per_cm": [357, 303, 300, 253, 247, 239, 236, 235, 197, 189, 181, 179, 176, 166, 160, 159, 151, 146, 146, 140, 132, 127, 125, 123, 122, 115, 107, 107], "change_of_zero_point_energy_on_adsorption_eV": 0.01}, "other_relaxed_structures": [{"binding": "Its Mo is bonded to 3 Rh of the surface; 2 of its Cl are each bonded to 1 Rh of the surface; 2 of its Cl are each bonded to 2 Rh of the surface.", "closest_bonds": ["adsorbate Mo (which had bonds to 5 Cl) to surface Rh, 2.40 Å", "adsorbate Mo (which had bonds to 5 Cl) to surface Rh, 2.87 Å"], "energy_from_the_same_zero_eV": -5.01}, {"binding": "It is split into Cl4Mo (bonded to the surface's Rh) and Cl (bonded to the surface's Rh). Within the adsorbate 1 Mo–Cl bond opened.", "energy_from_the_same_zero_eV": -4.89}], "structure": {"about": "In Å, from the slab's nearest atom, with z along the outward normal.", "cell_ang": [[10.714, 0.0, 0.0], [-5.357, 9.279, 0.0], [0.0, 0.0, 27.0]], "adsorbate": ["Mo -1.93 -0.45 2.03", "Cl -2.59 2.05 1.94", "Cl -4.43 -1.12 1.94", "Cl 0.36 0.19 2.32", "Cl -2.37 -0.20 4.30", "Cl -1.36 -2.77 2.32"], "nearest_atoms_of_the_slab": ["Rh 0.00 0.00 0.00", "Rh -1.36 -2.35 0.00", "Rh -2.71 0.00 -0.22", "Rh -1.34 2.37 -0.12", "Rh -4.08 -2.37 -0.12", "Rh -5.39 -0.02 -0.11", "Rh -4.04 2.33 -0.11", "Rh -2.70 4.66 -0.17", "Rh -6.75 -2.34 -0.17", "Rh 2.66 -0.01 -0.16", "Rh -0.02 -4.65 -0.16", "Rh -2.70 -4.67 -0.16", "Rh 1.34 2.32 -0.16", "Rh 1.34 -2.34 -0.15"]}}, "as_the_other_functionals_relaxed_it": {"rev-vdW-DF2": {"lattice_longer_by_percent": 0.6, "bond_from_its_Mo_to_Rh_ang": 2.42}, "vdW-DF2": {"lattice_longer_by_percent": 4.3, "bond_from_its_Mo_to_Rh_ang": 2.48}}, "orbital_levels_from_the_vacuum_eV": {"about": "An empty level within 1.2 eV of the vacuum is left out.", "r²SCAN+rVV10": {"free_adsorbate": {"highest_filled": -6.44, "lowest_empty": -5.95}}}, "runs_below": "They are those on the slab with its adsorbate, and any that ran out of memory. The references' had like inputs, and are left out with their warnings. The first steps were stopped after six on purpose, which the DFT code can call a failure.", "run_times": ["relaxations with a learned potential, and not DFT (70 atoms): 28 s on one shared H100.", "search for poses with the learned potential PET-MAD-S 1.6.0 and D3 (70 atoms): 680 s on 16 vCPUs (Intel Xeon).", "r²SCAN+rVV10 first steps from several poses in the DFT code, 3 runs (70 atoms): 1,060 to 5,591 s each on 8 vCPUs (AMD EPYC, Intel Xeon).", "r²SCAN+rVV10 relaxation, 3 runs (70 atoms): 389 to 811 s each on 8 vCPUs (AMD EPYC, Intel Xeon).", "run in the DFT code that needed more memory: 6,660 s on 8 vCPUs (AMD EPYC).", "r²SCAN+rVV10 forces at displaced structures, for vibrations, in the DFT code (70 atoms): 9,453 s on 16 vCPUs (Intel Xeon).", "r²SCAN+rVV10 single point, 3 runs (70 atoms): 631 to 1,753 s each on 16 vCPUs (AMD EPYC, Intel Xeon).", "rev-vdW-DF2 relaxation (70 atoms): 390 s on 8 vCPUs (Intel Xeon).", "rev-vdW-DF2 single point (70 atoms): 204 s on 16 vCPUs (AMD EPYC).", "vdW-DF2 relaxation (70 atoms): 1,092 s on 8 vCPUs (Intel Xeon).", "vdW-DF2 single point (70 atoms): 583 s on 16 vCPUs (AMD EPYC)."]}